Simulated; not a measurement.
{"formula": "LaYBi", "space_group": "Cmcm", "property": "a calculation that gave no result", "of": {"calculation": "magnetocrystalline anisotropy", "settings": {"functional": "r2SCAN", "self-consistent": false}}, "method": {"name": "magnetocrystalline anisotropy, for the crystal as relaxed in r²SCAN+rVV10", "program": "dft"}, "notes": ["The remaining notes are on the crystal's structure and ground state.", "r²SCAN+rVV10 can give a metal moments that are too large, or that the real one lacks, and can choose the wrong order."], "caution": "The crystal's structure or ground state is in some doubt; see the notes after the results.", "structure": {"cell": {"a": 4.473, "b": 16.91, "c": 4.95}, "sites": [["La", "4c", 0, 0.0739, 0.25], ["Y", "4c", 0, 0.7478, 0.25], ["Bi", "4c", 0, 0.3919, 0.25]], "relaxed_in": "r²SCAN+rVV10", "starting_structure": "a calculated one from the Alexandria database"}, "ground_state": {"method": "r²SCAN+rVV10", "program": "dft", "energy_above_hull_meV_per_atom": 94, "magnetic_order": "ferromagnetic"}, "notes_on_the_results": {"notes": ["The anisotropy is not settled, since the spins' response to spin–orbit coupling could not be solved.", "The remaining notes are on the crystal's structure and ground state.", "Another structure of this formula, one from Alexandria in space group P4/nmm, lies 91 meV per atom below the crystal."]}, "run_times": {"this_calculation": ["r²SCAN single point with force-theorem magnetic anisotropy, stopped by an error (6 atoms, 288 k-points, spin-polarised): 20 s on 16 vCPUs (AMD EPYC)."]}}